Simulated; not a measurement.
{"formula": "Sc5Pd4Pt", "space_group": "P4/mmm", "property": "Bader charges", "method": {"name": "r²SCAN, with Bader's analysis of the density", "program": "our DFT code", "known_error": "In our tests on over 100 crystals, our DFT code's and VASP's mean charges of an element differed by 0.01 e in the median, and by about 0.3 e at most, in perchlorates, where our DFT code's match a calculation with all the electrons."}, "notes": ["A Bader charge is not an oxidation state: in a salt it's usually smaller, and in an alloy it also counts how the atoms share the space.", "Our own script averages the atoms' charges, and gives any maximum of the density on a bond between two like atoms of a non-metal or metalloid to those atoms.", "Electrons between the atoms, as in an electride, count as an atom's unless the density has a maximum there.", "The values leave out spin–orbit coupling."], "values": {"mean_charges_e": {"Sc": 1.62, "Pd": -1.57, "Pt": -1.79}, "mean_basin_volumes_Å3": {"Sc": 10.7, "Pd": 24.7, "Pt": 25.9}}, "structure": {"cell": {"a": 3.296, "c": 16.424}, "sites": [["Sc", "1a", 0, 0, 0], ["Sc", "2g", 0, 0, 0.2005], ["Sc", "2g", 0, 0, 0.4016], ["Pd", "2h", 0.5, 0.5, 0.1004], ["Pd", "2h", 0.5, 0.5, 0.3008], ["Pt", "1d", 0.5, 0.5, 0.5]], "relaxed_in": "r²SCAN", "starting_structure": "a calculated one from the Alexandria database"}, "ground_state": {"method": "r²SCAN", "program": "our DFT code", "energy_above_hull_meV_per_atom": 8, "magnetic_order": "none"}, "run_times": {"this_property": ["Our DFT code, r²SCAN single point with Bader charges (10 atoms, 484 k-points): 21 s on 4 vCPUs (AMD EPYC)."]}}